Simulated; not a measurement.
{"formula": "Ba2MgRh2", "space_group": "Immm", "property": "plasma frequency and Fermi velocity", "method": {"name": "r²SCAN", "program": "The DFT code and BoltzTraP2 26.3.1", "known_error": "In our tests on 28 metals, its plasma frequencies missed the measured ones by 13% in the median and were mostly too high, most of all in the magnets Fe and FeSn, at 1.7 and 2.6 times the measured."}, "notes": ["BoltzTraP2 interpolated the bands from 250 irreducible k-points. The sums over the Fermi surface are at 300 K, without spin–orbit coupling. The plasma frequency is Drude's, unscreened. All electrons are taken to have one mean free path λ, which isn't calculated. Correlations that make electrons heavier are left out."], "values": {"plasma_frequency_eV": 3.6, "rms_fermi_velocity_1e5_m_per_s": 6.19, "resistivity_times_mean_free_path_1e-16_ohm_m2": 23.9, "lowest_plasma_frequency_eV": 3.31, "highest_plasma_frequency_eV": 3.82, "resistivity_times_mean_free_path_along_best_axis_1e-16_ohm_m2": 21.2, "resistivity_times_mean_free_path_along_worst_axis_1e-16_ohm_m2": 27.0}, "structure": {"cell": {"a": 4.272, "b": 6.22, "c": 9.748}, "sites": [["Ba", "4i", 0, 0, 0.3077], ["Mg", "2b", 0, 0.5, 0.5], ["Rh", "4g", 0, 0.255, 0]], "relaxed_in": "r²SCAN", "starting_structure": "a calculated one from the Alexandria database"}, "ground_state": {"method": "r²SCAN", "program": "dft", "energy_above_hull_meV_per_atom": 65, "magnetic_order": "none"}, "notes_on_the_results": {"notes": ["The plasma frequency is 3.82 eV along a, 3.65 along b and 3.31 along c, with a root mean square of 3.60. On their own k-mesh, these sums have 0.34 states per eV and atom at the Fermi level.", "The resistivity times λ is 21.2 × 10⁻¹⁶ Ω m² along a, 24.2 along b and 27.0 along c, with a harmonic mean of 23.9."]}, "run_times": {"this_property": ["r²SCAN single point with band energies, 2 runs (5 atoms, 320 k-points): 13 s (bands at 102 k-points) and 19 s (bands at 250 k-points) on 4 vCPUs (AMD EPYC).", "r²SCAN single point with band energies (5 atoms, 320 k-points, bands at 320 k-points): 11 s on 16 vCPUs (AMD EPYC).", "BoltzTraP2, band interpolation and Boltzmann transport, 2 runs (5 atoms, 3 bands): 5 s (250 irreducible k-points) and 6 s (102 irreducible k-points) on 4 vCPUs (AMD EPYC).", "Together these used 5.8 vCPU-minutes."]}}